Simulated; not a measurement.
{"formula": "NiPd4Pt2", "space_group": "Cmmm", "property": "magnetocrystalline anisotropy and orbital moments", "method": {"name": "r²SCAN with spin–orbit coupling, in the projected form, by second variation, summed by tetrahedra", "program": "dft", "known_error": "On 20 ferromagnetic metals in our tests, given their measured structures and orders, it had the measured easy direction for 16 and the anisotropy constant within a factor of two for 10, but another order can reverse its sign. r²SCAN has no unique form for spins that can tilt. On 60 random magnets with small cells, in the DFT code but with smearing, older PAW data and coarser k-meshes, the spin–orbit part in its multicollinear form, which we trust less, differed from the projected form's by a median of 21%, and had the other sign for 6. In the projected form, second variation came within 10% of self-consistent runs for 56 of the 58 of those that had both."}, "notes": ["These values belong to the calculated collinear order, which may well not be the real one, and another order would have others.", "The anisotropy is for 0 K, and includes the dipolar energy. We haven't tested the orbital moments against measurements.", "An element's sites are numbered as they come in the structure.", "The remaining notes are on the crystal's structure and ground state.", "r²SCAN can give a metal moments that are too large, or that the real one lacks, and can choose the wrong order."], "caution": "Some of these results are doubtful; see the notes after them.", "structure": {"cell": {"a": 2.726, "b": 27.605, "c": 2.725}, "sites": [["Ni", "2a", 0, 0, 0], ["Pd", "4i", 0, 0.1354, 0], ["Pd", "4j", 0, 0.4382, 0.5], ["Pt", "4j", 0, 0.2911, 0.5]], "relaxed_in": "r²SCAN", "starting_structure": "a calculated one from the Alexandria database"}, "values": {"anisotropy_constant_MJ_per_m3": 0.036, "anisotropy_energy_meV_per_magnetic_atom": 0.023, "easy_axis": "a", "hard_axis": "b", "direction_is_clear_of_the_k_point_error": false, "spin_magnetisation_T": 0.25, "orbital_moments_μB": {"spins along a": {"Ni": 0.069, "Pd1": 0.009, "Pd2": 0.038, "Pt": 0.028}, "spins along c": {"Ni": 0.08, "Pd1": 0.012, "Pd2": 0.037, "Pt": 0.021}}}, "ground_state": {"method": "r²SCAN", "program": "dft", "energy_above_hull_meV_per_atom": 75, "magnetic_order": "ferromagnetic", "kind_of_order_is_decided_in_this_method": false}, "notes_on_the_results": {"notes": ["Spin–orbit coupling is added to the collinear state by second variation. In r²SCAN the spin moments within atomic spheres are Ni 1.12, Pd1 0.15, Pd2 0.35, Pt 0.09 μB. The magnetic atoms are taken to be those of Ni.", "The easiest direction comes out as a. Spins along c cost 0.023 meV per magnetic atom more, and along b, the hardest, 0.287. The barrier between the first two is K = 0.036 MJ/m³, to within about 0.214 from the k-points and how they are summed. K is too near its error, so which direction is easier isn't settled.", "In meV per magnetic atom, the energy along c less that along a is made of +0.068 from spin–orbit coupling in second variation with smearing, −0.045 from removing the smearing and +0.000 from the dipolar fields between the atoms (without a sample's shape). Half the change in each element's spin–orbit energy is Ni −0.117, Pd +0.374, Pt −0.324. That splits what two elements cause together equally between them, and would add up to the first part if second order were exact. Here the shares add up to −0.067, which is far from it, so they are at best a rough guide to which element causes the anisotropy.", "Orbital moments are means over a site's atoms, projected on orthogonalised (Löwdin) atomic orbitals, in second variation, and positive where parallel to the atom's spin.", "The anisotropy field 2|K|/M would be 0.370 T and the hardness 0.87, but no field, magnetic hardness or energy product is given as a value, since K's sign isn't settled.", "The elements' parts nearly cancel, so second variation may be far off a self-consistent result.", "The dipolar part is summed over the spin density of the run without spin–orbit coupling. It leaves out each atom's field on itself, taking an atom to be all the points that lie nearest to it.", "In its projected form, r²SCAN sees the spin density only along the direction that is being tested, so a tilt of the spins away from that direction has no exchange field.", "By the DFT code's own check, second variation's spin–orbit part may be off even in sign, through terms of higher order in the coupling or too coarse a k-mesh.", "By the DFT code's own check, the state without spin–orbit coupling may be unstable. No lower one was sought, and it could have another anisotropy.", "The finest k-mesh has 3,168 points. The directions' energies are summed on it by tetrahedra, which have no smearing but converge more slowly with the k-mesh. The density, the spin and orbital moments and the elements' shares have a Gaussian smearing of 0.1 eV. The PAW data and the cutoff, of 627 eV, are the defaults of the DFT code.", "The remaining notes are on the crystal's structure and ground state.", "The magnetic order is undecided, since the lowest states are too close to rank with confidence."]}, "run_times": {"this_property": ["r²SCAN single point (7 atoms, 396 k-points, spin-polarised): 95 s on 4 vCPUs (Intel Xeon).", "NumPy and SciPy, dipolar sum over the spin density: 8 s on 4 vCPUs (Intel Xeon).", "r²SCAN single point with force-theorem magnetic anisotropy, continued from the converged state, 2 runs (7 atoms, 396 k-points, spin-polarised): 3.1 min and 10 min (3,168-point k-mesh for the non-self-consistent bands) on 4 vCPUs (Intel Xeon).", "Together these used 60 vCPU-minutes."]}}